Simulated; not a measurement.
{"material": "amorphous Hf₅₅Si₄₅ oxide", "family": "amorphous high-κ oxides", "design": {"base": "Hf", "second": "Si", "second_percent": 45, "third": null, "third_percent": 0, "fourth": null, "fourth_percent": 0, "nitrogen": 0}, "nominal_atomic_percent": {"Hf": 18.33, "O": 66.67, "Si": 15.0}, "method": "One cell of this glass, which learned potentials quenched from the melt and DFT then relaxed. One cell's values scatter about the glass's. Springs kept the hot anions from pairing. So fast a quench leaves more disorder than a real glass has, and the composition may really crystallise or unmix. VASP then calculated the cells in r²SCAN+rVV10 at one k-point, without spin. A cell counts as relaxed if no force is over 0.15 eV/Å. A learned potential proposes how the ions follow a strain or a field, and directions in which it slides are pinned. That can leave one cell's modulus a fifth too high. The moduli are Voigt's averages, an upper bound. Neighbours are counted within 1.32 times the cation's usual distance to its three nearest anions, and their means are over the cations. The mean bond length averages each kind of bond's median. The formation energy is from the elements' crystals and molecules, whose runs had their own cutoff and k-meshes, with no correction. The electrons' responses are plain r²SCAN's. The spectrum is of independent electrons on a finer mesh, with the empty bands raised by HSE06's shift. Tauc's line is fitted where α is 30,000 to 200,000 per cm, and no gap is given where it ends well below the cells' lowest transitions. The index is at 633 nm, from ε∞ in a finite field, with that spectrum's dispersion.", "check_against_measurements": {"summary": "Against measurements on dense films and bulk glasses of oxides and oxynitrides, this method's mean error, and its root-mean-square error in a change, were: density 1% low and 5% (45 cases); Young's modulus 18% low and 21% (29 cases); index 1% high and 3% (34 cases); dielectric constant κ 3% low and 37% (76 cases); Tauc gap 13% low and 23% (31 cases, and 1 with no value). Over amorphous materials of all sorts, they were 1% high and 2% for 50 bond lengths, and 1% high and 13% for 53 coordination numbers. No formation energy or thermal conductivity was compared.", "properties": {"density": {"bar": "met", "least_change_taken_as_resolved": "12%"}, "Young's modulus": {"bar": "missed, with an error in a change of 21% (23% among films), against a bar of 11% and 64% for predicting no change", "least_change_taken_as_resolved": "26%"}, "refractive index": {"bar": "missed, with an error in a change of 4.1% among films, against a bar of 3.5% and 19% for predicting no change", "least_change_taken_as_resolved": "7%"}, "dielectric constant κ": {"bar": "missed, with an error in a change of 37% (45% among films), against a bar of 15% and 90% for predicting no change", "least_change_taken_as_resolved": "57%"}, "Tauc gap": {"bar": "missed, with an error in a change of 23%, against a bar of 9% and 39% for predicting no change", "least_change_taken_as_resolved": "26%"}, "mean bond length": {"bar": "missed, with an error in a change of 2.7% among films, against a bar of 2% and 22% for predicting no change", "least_change_taken_as_resolved": "4%"}, "mean coordination number": {"bar": "missed, with an error in a change of 13% (15% among films), against a bar of 10% and 69% for predicting no change", "least_change_taken_as_resolved": "17%"}}}, "atoms_in_the_cell": {"Hf": 18, "O": 66, "Si": 15}, "density_g_per_cm3": 5.912, "youngs_modulus_gpa": 92.883, "mean_coordination": 4.97, "mean_bond_length_angstrom": 1.913, "formation_energy_ev_per_atom": -3.315, "static_dielectric_constant": 10.221, "refractive_index": 1.802, "tauc_gap_ev": 5.949, "bulk_modulus_gpa": 60.809, "shear_modulus_gpa": 37.29, "electronic_dielectric_constant": 3.176, "hse06_gap_between_levels_at_gamma_ev": 5.484, "failures": [], "structure_from_the_learned_potential": {"cubic_cell_side_angstrom": 11.018, "positions_angstrom": {"Hf": [[0.739, 7.851, 7.578], [6.786, 8.009, 3.545], [3.889, 2.474, 9.186], [8.37, 5.99, 1.307], [5.718, 6.852, 9.755], [9.116, 5.599, 7.618], [3.286, 10.725, 3.164], [1.675, 5.313, 1.64], [0.17, 4.848, 4.89], [8.734, 0.527, 3.297], [2.5, 8.351, 0.045], [7.192, 2.178, 5.743], [0.836, 3.382, 8.371], [4.796, 4.366, 3.611], [10.587, 0.011, 6.36], [1.54, 0.16, 8.948], [2.434, 2.443, 5.909], [4.756, 10.367, 0.124]], "O": [[2.903, 10.026, 9.934], [6.658, 9.788, 0.341], [9.346, 4.223, 4.636], [3.907, 3.434, 5.035], [8.19, 0.544, 9.926], [5.192, 6.465, 3.702], [8.251, 8.265, 4.771], [9.106, 4.178, 1.697], [0.657, 3.7, 1.05], [6.72, 3.987, 4.702], [4.312, 9.691, 6.645], [9.87, 10.26, 4.318], [3.652, 0.636, 4.995], [10.963, 6.21, 6.423], [9.137, 9.1, 10.128], [5.469, 3.396, 8.434], [10.024, 4.145, 8.486], [4.48, 7.226, 5.962], [9.128, 10.528, 1.549], [7.303, 5.425, 8.713], [8.009, 5.936, 5.988], [0.515, 1.4, 7.512], [7.207, 10.005, 2.974], [4.813, 1.0, 10.154], [4.763, 8.872, 3.843], [1.521, 7.645, 1.769], [6.925, 1.508, 3.657], [3.363, 3.933, 10.453], [2.026, 1.125, 2.602], [9.877, 7.217, 8.556], [9.857, 6.762, 0.205], [7.905, 8.014, 1.811], [0.712, 8.195, 9.804], [2.492, 6.29, 10.984], [2.726, 7.815, 7.73], [7.505, 3.12, 10.037], [1.355, 3.291, 3.968], [9.684, 2.189, 0.176], [1.522, 5.26, 8.895], [1.837, 2.012, 9.619], [7.783, 3.29, 7.299], [7.345, 1.58, 1.202], [1.792, 9.548, 3.686], [2.831, 3.36, 7.627], [10.402, 1.95, 2.699], [7.729, 6.019, 3.329], [10.444, 8.787, 6.199], [0.804, 1.059, 4.936], [8.867, 1.226, 5.351], [10.878, 10.954, 9.921], [2.512, 7.199, 4.196], [3.262, 9.713, 1.401], [3.373, 0.964, 7.494], [9.289, 10.632, 7.822], [4.988, 0.498, 1.992], [5.53, 8.089, 8.218], [4.233, 5.883, 9.055], [1.049, 9.899, 7.43], [3.293, 4.892, 2.512], [5.861, 0.901, 6.416], [4.525, 8.135, 10.8], [0.491, 5.656, 3.132], [0.804, 3.639, 6.337], [6.767, 6.037, 0.285], [10.798, 7.879, 3.773], [5.427, 3.134, 2.224]], "Si": [[6.986, 3.788, 8.643], [9.801, 8.684, 4.74], [10.243, 3.09, 1.377], [10.139, 7.823, 10.062], [8.145, 1.874, 10.807], [7.806, 9.627, 1.432], [4.243, 8.192, 7.253], [2.897, 5.293, 9.734], [4.101, 7.482, 4.422], [4.38, 0.243, 6.423], [7.956, 5.062, 4.657], [9.389, 10.595, 9.426], [6.079, 1.693, 2.24], [1.35, 8.047, 3.336], [0.895, 1.821, 3.5]]}}, "structure_relaxed_by_dft": {"cubic_cell_side_angstrom": 10.962, "positions_angstrom": {"Hf": [[0.768, 7.758, 7.554], [6.741, 7.973, 3.547], [3.861, 2.469, 9.148], [8.353, 5.945, 1.33], [5.734, 6.836, 9.721], [9.08, 5.532, 7.547], [3.281, 10.633, 3.171], [1.676, 5.29, 1.54], [0.189, 4.824, 4.825], [8.688, 0.524, 3.281], [2.486, 8.335, 0.041], [7.184, 2.186, 5.72], [0.824, 3.361, 8.322], [4.76, 4.355, 3.583], [10.55, 10.944, 6.311], [1.513, 0.148, 8.912], [2.408, 2.41, 5.868], [4.736, 10.325, 0.129]], "O": [[2.913, 10.012, 9.896], [6.629, 9.709, 0.346], [9.283, 4.231, 4.668], [3.873, 3.419, 4.997], [8.094, 0.533, 9.843], [5.157, 6.438, 3.714], [8.184, 8.23, 4.788], [9.045, 4.116, 1.712], [0.649, 3.668, 0.989], [6.663, 3.962, 4.677], [4.318, 9.647, 6.617], [9.813, 10.193, 4.311], [3.64, 0.642, 4.994], [10.878, 6.163, 6.36], [9.039, 9.021, 10.055], [5.432, 3.406, 8.374], [9.971, 4.116, 8.514], [4.465, 7.185, 5.979], [9.123, 10.45, 1.547], [7.275, 5.437, 8.701], [7.878, 5.939, 5.987], [0.533, 1.392, 7.459], [7.172, 9.958, 2.965], [4.838, 1.042, 10.143], [4.686, 8.84, 3.844], [1.556, 7.573, 1.768], [6.88, 1.5, 3.671], [3.249, 3.971, 10.343], [2.029, 1.087, 2.554], [9.836, 7.141, 8.509], [9.838, 6.709, 0.217], [7.898, 7.96, 1.83], [0.694, 8.192, 9.753], [2.436, 6.304, 10.832], [2.759, 7.807, 7.786], [7.437, 3.117, 10.004], [1.366, 3.261, 3.931], [9.629, 2.155, 0.139], [1.509, 5.338, 8.686], [1.824, 2.001, 9.578], [7.775, 3.345, 7.266], [7.334, 1.55, 1.227], [1.777, 9.466, 3.698], [2.812, 3.351, 7.579], [10.355, 1.924, 2.668], [7.679, 6.0, 3.326], [10.436, 8.706, 6.164], [0.814, 1.034, 4.893], [8.859, 1.246, 5.314], [10.775, 10.893, 9.852], [2.463, 7.118, 4.248], [3.255, 9.656, 1.41], [3.374, 0.959, 7.5], [9.216, 10.552, 7.74], [4.969, 0.481, 2.007], [5.582, 8.107, 8.207], [4.262, 5.873, 8.976], [1.07, 9.831, 7.389], [3.284, 4.923, 2.46], [5.859, 0.92, 6.419], [4.499, 8.095, 10.747], [0.469, 5.591, 3.039], [0.779, 3.61, 6.291], [6.74, 6.005, 0.328], [10.703, 7.805, 3.723], [5.405, 3.127, 2.195]], "Si": [[6.944, 3.806, 8.612], [9.743, 8.615, 4.728], [10.19, 3.048, 1.345], [10.08, 7.769, 10.005], [8.082, 1.853, 10.744], [7.792, 9.561, 1.426], [4.267, 8.166, 7.268], [2.865, 5.335, 9.572], [4.057, 7.439, 4.446], [4.381, 0.256, 6.416], [7.88, 5.058, 4.663], [9.289, 10.518, 9.348], [6.051, 1.682, 2.244], [1.327, 7.963, 3.333], [0.906, 1.792, 3.45]]}}, "run_times": ["melt and quench on the learned potential PET-MAD-S 1.6 (with VASP's single points, to correct its pressure), 6 runs (99 to 102 atoms): 4,412 to 6,954 s each on 4 vCPUs (AMD EPYC, Intel Xeon).", "r²SCAN+rVV10 relaxation in VASP, 6 runs (99 to 102 atoms): 253 to 1,732 s each on 16 vCPUs (AMD EPYC, Intel Xeon).", "r²SCAN response to a field in VASP, 4 runs (99 to 102 atoms): 686 to 1,959 s each on 16 vCPUs (AMD EPYC, Intel Xeon).", "r²SCAN+rVV10 force constants in VASP, 4 runs (99 to 102 atoms): 441 to 911 s each on 16 vCPUs (AMD EPYC, Intel Xeon).", "r²SCAN+rVV10 elastic constants in VASP, 6 runs (99 to 102 atoms): 911 to 1,372 s each on 16 vCPUs (AMD EPYC, Intel Xeon).", "HSE06 levels in VASP, 4 runs (99 to 102 atoms): 198 to 270 s each on 16 vCPUs (AMD EPYC, Intel Xeon).", "r²SCAN optical spectrum in VASP, 4 runs (99 to 102 atoms): 440 to 995 s each on 16 vCPUs (AMD EPYC)."]}